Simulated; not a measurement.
{"step": "PF* → F* + P*", "face": "NiSi(111)", "about": "Part of a network of reactions for the thermal atomic layer deposition of NiSi on itself. The slab was cut from the crystal at rev-vdW-DF2's lattice (a = 5.156, b = 3.364, c = 5.600 Å), and is 8.2 Å thick, with its lowest 57% of atoms held and Ni and Si outermost. In rev-vdW-DF2 it had the lowest surface energy, by only 1 to 3%, of 39 endings of 9 low-index faces that aren't polar, each in its smallest cell, at chemical potentials midway between those of the film's equilibria with its two neighbouring solids. In rev-vdW-DF2's tests of this slab with Cl, CO and an adatom, a finer k-mesh than the energies' moved an energy of adsorption by up to 0.01 eV (0.8%), a wider cell (where the site was the same) by 0.009 eV (0.7%), and more held layers by 0.03 eV (2.3%), where the percentages are of those energies' mean size.", "method": "Plane-wave PAW DFT in our DFT code. rev-vdW-DF2 made the structures and vibrations, from starts that learned potentials proposed, and r²SCAN+rVV10, optB88-vdW and RPBE are single points on those structures. optB88-vdW is close kin to rev-vdW-DF2, so their agreement shows little, and RPBE has no dispersion, so it binds large fragments too weakly. A star marks what is adsorbed. Each fragment is alone in its cell on a clean face, where a film that grows is crowded and rough. Energies are electronic, with no zero-point energy unless they say so. The slab is Ni42Si48, with its lowest 51 atoms held, in a cell of 1.16 nm² by 25 Å, with a dipole correction. Its k-mesh is 2×2 shifted for structures and 3×3 shifted for energies, which are extrapolated from a Gaussian smearing of 0.2 eV. Each energy had a search for lower electronic states. rev-vdW-DF2's also tested for a magnet, and the other methods have spin only where it found one. Wavenumbers are with the slab held still, so by the reduced mass the stretch of a bond to one of its atoms is too low, by up to about half where that atom is much the lighter. Reactants and products are each at their lowest found, and apart, from runs that aren't among those timed here. Atoms count as bonded within 1.22 times the sum of their covalent radii plus 0.1 Å, and hollows of different stacking aren't told apart.", "search": "The learned potential PET-MAD began 18 scans and 40 guesses with the bonds half made, and refined the lowest, which it also tried at 24 other places. Another learned potential climbed from 32 copies of the lowest tops. DFT tried 2 of the lowest paths, and a lower one may exist. Moves between sites and conformers are taken to be faster than the step. One calculator jumped between all these structures, which is the likely cause of any warning on its trajectory's energy.", "known_errors": ["Against 15 barriers of small molecules on Ru, Rh, Ir and NiAl, derived from measurements (three are those of functionals that match molecular beams, one of them RPBE), the mean absolute error was 0.41 eV (46% of the mean size) in rev-vdW-DF2, 0.50 (55%) in r²SCAN+rVV10, 0.35 (39%) in optB88-vdW and 0.16 (18%) in RPBE. On average rev-vdW-DF2 put the 7 from the gas 0.56 eV (77%) too low, the 5 splittings on the surface 0.29 eV (31%) too low and the 3 recombinations 0.28 eV (22%) too high. In rev-vdW-DF2, 29 differences between them of over 0.2 eV (0.87 on average) were 58% off, and 86% had the right sign. So rev-vdW-DF2 missed our pass mark (0.2 eV and 25%, with differences under 50% off and 85% right in sign). RPBE met it. Trends between faces are barely tested. No measured case had a halogen, a precursor or a large ligand, or was on Mo or a silicide.", "A random 162 steps were searched again on PET-MAD alone, about three times as hard and from another seed. In rev-vdW-DF2 its top was over 0.1 eV lower (about 14% of a typical barrier) in 24, and that much higher in 11. Only 10 of the lower ones were converged saddles that lead to the products, and those were at most 0.5 eV lower.", "As a test of the program alone, VASP made r²SCAN+rVV10 single points on the same structures for 1099 steps of smaller fragments without spin. Its barriers differed from our DFT code's by a mean 0.004 eV (0.6% of their mean size), and by at most 0.03."], "outcome": "The top is a saddle that was converged on DFT's forces, with a negative curvature along its mode. DFT relaxations from its two sides gave the structures before and after it. Those could stop at 0.05 eV/Å, so either may be a shelf and no true minimum.", "top_above_the_reactants_eV": {"rev-vdW-DF2": 0.42, "r²SCAN+rVV10": 0.48, "optB88-vdW": 0.35, "RPBE": 0.5, "range": "0.15 eV, 34% of their mean size (0.13 eV without RPBE)"}, "reaction_energy_eV": {"rev-vdW-DF2": -1.71, "r²SCAN+rVV10": -1.9, "optB88-vdW": -1.75, "RPBE": -1.68, "range": "0.22 eV, 12% of their mean size (0.19 eV without RPBE)", "signs": "agree"}, "rates": {"about": "By transition-state theory, at kT/h over the highest in free energy of the top and the two sides, with no tunnelling, diffusion or count of equivalent paths. Where two fragments meet, a constant is per site, and is to be multiplied by both coverages. The adsorbate's atoms vibrate harmonically on a rigid slab, with imaginary modes and those under 50 cm⁻¹ raised to that, which understates the entropy of what is loosely bound.", "°C": [200, 300, 400], "forward": {"rev-vdW-DF2_zero_point_change_to_the_top_eV": -0.02, "rev-vdW-DF2_prefactor_over_the_top_at_300_°C_per_s": "2.3e+12", "log10_rate_constant_per_s": {"rev-vdW-DF2": [8.1, 8.9, 9.4], "r²SCAN+rVV10": [7.4, 8.3, 8.9], "optB88-vdW": [8.8, 9.4, 9.9], "RPBE": [7.2, 8.1, 8.7], "range": [1.6, 1.3, 1.2], "range_without_RPBE": [1.4, 1.1, 1.0]}}, "backward": {"rev-vdW-DF2_zero_point_change_to_the_top_eV": -0.02, "rev-vdW-DF2_prefactor_over_the_top_at_300_°C_per_s": "3.5e+12", "log10_rate_constant_per_s": {"rev-vdW-DF2": [-9.9, -6.0, -3.2], "r²SCAN+rVV10": [-12.7, -8.3, -5.2], "optB88-vdW": [-9.7, -5.8, -3.1], "RPBE": [-10.6, -6.5, -3.7], "range": [3.0, 2.5, 2.1], "range_without_RPBE": [3.0, 2.5, 2.1]}}}, "in_rev-vdW-DF2": {"apart": {"PF*": "P to 1 Ni and 3 Si", "F*": "F to 1 Si", "P*": "P to 1 Ni and 3 Si"}, "along_the_path": {"before": {"eV_against_the_top_on_the_structures_mesh": -0.08, "parting_F1–P2_Å": 1.66, "bonded": "P to 2 Si"}, "top": {"eV_against_the_top_on_the_structures_mesh": 0.0, "parting_F1–P2_Å": 1.77, "bonded": "F to 1 Si; P to 2 Si"}, "after": {"eV_against_the_top_on_the_structures_mesh": -2.05, "parting_F1–P2_Å": 3.97, "bonded": "F to 1 Si; P to 1 Ni and 3 Si"}}, "at_the_top": {"bonds_to_the_slab_Å": {"F1–Si(s)": [2.25], "P2–Si(s)": [2.27, 2.31]}, "own_bonds_Å": {"F1–P2": 1.77}, "bader_charge_e": -0.98, "bader_charges_e": {"F1": -0.78, "P2": -0.2}, "work_function_eV": {"clean": 4.92, "with_it": 4.97}, "largest_move_of_a_slab_atom_Å": 0.27, "wavenumbers_cm-1": "109i 143 175 258 336 423", "structure_Å": "F1 0.00 0.00 1.78; P2 -1.38 -1.08 1.50; Si(s) 1.13 0.55 -0.10; Si(s) -2.20 0.02 -0.32; Si(s) -0.41 -2.30 -0.21"}}, "run_times": ["a search for a fragment's poses with the learned potential PET-MAD (92 atoms): 260 s on 16 vCPUs (AMD EPYC).", "a search for a step's saddles with the learned potential PET-MAD (92 atoms): 1,447 s on 16 vCPUs (AMD EPYC).", "rev-vdW-DF2 search for a saddle and its ends in our DFT code, with the learned potential PET-MAD choosing the steps (92 atoms): 740 s on 16 vCPUs (AMD EPYC).", "rev-vdW-DF2 relaxation of a slab in our DFT code (90 atoms): 40 s on 16 vCPUs (AMD EPYC).", "rev-vdW-DF2 single point on a slab in our DFT code, with a search for lower electronic states, 3 runs (90 to 92 atoms): 27 to 352 s each on 16 vCPUs (AMD EPYC).", "r²SCAN+rVV10 single point on a slab in our DFT code, with a search for lower electronic states, 2 runs (90 to 92 atoms): 126 to 129 s each on 16 vCPUs (AMD EPYC).", "optB88-vdW single point on a slab in our DFT code, with a search for lower electronic states, 2 runs (90 to 92 atoms): 44 to 103 s each on 16 vCPUs (AMD EPYC).", "RPBE single point on a slab in our DFT code, with a search for lower electronic states, 2 runs (90 to 92 atoms): 29 to 57 s each on 16 vCPUs (AMD EPYC).", "searches for saddles and their ends with a learned potential, and not DFT (92 atoms): 16 s on one shared H100.", "rev-vdW-DF2 force constants of an adsorbate by finite differences in our DFT code (92 atoms): 236 s on 16 vCPUs (AMD EPYC)."]}